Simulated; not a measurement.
{"formula": "CsPaOsO6", "space_group": "Imma", "property": "Bader charges", "method": {"name": "r²SCAN, with Bader's analysis of the density", "program": "our DFT code", "known_error": "In our tests on over 100 crystals, our DFT code's and VASP's mean charges of an element differed by 0.01 e in the median, and by about 0.3 e at most, in perchlorates, where our DFT code's match a calculation with all the electrons."}, "notes": ["Sites are numbered by element in the order of the structure's list, and are given only where an element's atoms differ by 0.05 e or more.", "A Bader charge is not an oxidation state: in a salt it's usually smaller, and in an alloy it also counts how the atoms share the space.", "Our own script averages the atoms' charges, and gives any maximum of the density on a bond between two like atoms of a non-metal or metalloid to those atoms.", "Electrons between the atoms, as in an electride, count as an atom's unless the density has a maximum there.", "The values leave out spin–orbit coupling.", "The remaining notes are on the crystal's structure and ground state.", "Few compounds of Pa have been made, so a missing competing phase is likelier than usual.", "Without a U, r²SCAN can turn an insulating oxide or halide with moments into a metal.", "The magnetic orders were compared without spin–orbit coupling, which is strong on Os, and can change which is lowest.", "r²SCAN can give a metal moments that are too large, or that the real one lacks, and can choose the wrong order."], "caution": "The crystal's structure or ground state is in some doubt; see the notes after the results.", "structure": {"cell": {"a": 7.34, "b": 7.935, "c": 10.746}, "sites": [["Cs", "4e", 0, 0.25, 0.6047], ["Pa", "4a", 0, 0, 0], ["Os", "4c", 0.25, 0.25, 0.25], ["O", "4e", 0, 0.25, 0.2842], ["O", "4e", 0, 0.25, 0.9222], ["O", "16j", 0.2154, 0.0799, 0.1269]], "relaxed_in": "r²SCAN", "starting_structure": "a calculated one from the Alexandria database"}, "values": {"mean_charges_e": {"Cs": 0.91, "Pa": 2.99, "Os": 2.65, "O": -1.09}, "charges_of_unlike_sites_e": {"O1": -0.96, "O2": -1.22, "O3": -1.09}, "mean_basin_volumes_Å3": {"Cs": 38.6, "Pa": 15.9, "Os": 9.9, "O": 15.3}}, "ground_state": {"method": "r²SCAN", "program": "our DFT code", "energy_above_hull_meV_per_atom": 40, "magnetic_order": "antiferromagnetic"}, "notes_on_the_results": {"notes": ["The remaining notes are on the crystal's structure and ground state.", "Spin–orbit coupling takes the ground state's density of states at the Fermi level from 0.56 to 0.40 per eV per atom. So large a change may come from a sharp peak, and is then unreliable."]}, "run_times": {"this_property": ["Our DFT code, r²SCAN single point with Bader charges (36 atoms, 192 k-points, spin-polarised): 2.6 min on 16 vCPUs (Intel Xeon)."]}}